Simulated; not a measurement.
{"material": "amorphous B₁O₀.₉₁N₀.₃₉ on GaN", "family": "amorphous insulators on GaN and silicon carbide", "design": {"channel": "GaN", "host": "B", "guest": null, "share": 0.5, "nitrogen": 0.3}, "what": "one cell of amorphous B₁O₀.₉₁N₀.₃₉", "formula": "B59N23O54", "method": "Quenched from the melt with the learned potential PET-MAD, which also gave the vibrations, and relaxed with its cell in r²SCAN (our DFT code). The gap with vibrations is from one snapshot, so its difference from the gap at rest is noisy. A gap is at Γ. It passes over one filled level for every 20 anions, and up to as many empty ones that are spread over fewer than ten atoms. The optical permittivity is from r²SCAN in VASP.", "check_against_measurements": {"summary": "Barriers for holes were compared with 18 photoemission values from three groups, mostly of simple oxides on GaN. A change of insulator within one group's values was 0.63 eV off, against 1.03 eV for predicting no change, but among the metal oxides alone it was hardly better than predicting no change. Barriers for electrons failed the same check (1.6 eV off, no better than no change), and oxynitrides, the interface's own dipole and the other properties are unchecked.", "properties": {"barrier for holes": {"bar": "missed, with an error in a change of 0.63 eV, where 0.5 was allowed and predicting no change gives 1.03", "least_change_taken_as_resolved": "0.65 eV"}}, "failed": {"barrier for electrons": "an error in a change of 1.63 eV, against a bar of 0.50 and 1.60 for predicting no change"}}, "known_limit": "Against 12 measured cases on GaN and SiC, ten of this method's conduction edges were within about 0.8 eV, as often high as low. MgO's was about 3 eV too low, and that of an oxide of Al and Ti 1.5 eV too high. So a change in the barrier for electrons between insulators was no better than predicting none.", "caveats": ["By our own rule, a cell is partly crystallised if its cations' strongest Bragg peak is over half a perfect crystal's. Glassy ones have 0.15 to 0.4 of it, and some lie between.", "The hybrid's gaps of these glasses can miss those of real films by about 2 eV either way. Silica's is 9.9 eV against a measured 8.9 (Afanas'ev and Stesmans, 2000), and MgO's barriers on GaN are 2.3 eV for holes and 0.1 for electrons, against a measured 1.2 and 2.8 (Supardan and colleagues, 2019)."], "quench_ps": 14.1, "partly_crystallised": false, "density_g_cm3": 1.669, "optical_permittivity_zz": 2.276, "gap_ev": {"r2scan": 5.139, "hse06": 6.02, "dielectric_dependent_pbe0": 8.578, "dielectric_dependent_pbe0_with_vibrations": 8.174}, "cations": {"B": {"anions_around": 2.932, "median_bond_angstrom": 1.377}}, "largest_force_left_ev_angstrom": 0.035, "structure_from_learned_potential": {"lattice_angstrom": [[12.235, 0.0, 0.0], [0.0, 12.235, 0.0], [0.0, 0.0, 12.235]], "sites_fractional": [["O", 0.3129, 0.5587, 0.1776], ["B", 0.8346, 0.794, 0.2885], ["O", 0.4944, 0.1155, 0.1885], ["O", 0.1848, 0.7651, 0.8657], ["B", 0.0137, 0.8519, 0.5324], ["O", 0.7512, 0.7819, 0.6849], ["B", 0.5029, 0.5575, 0.9587], ["B", 0.7589, 0.2056, 0.6746], ["B", 0.3086, 0.196, 0.9757], ["O", 0.3802, 0.5828, 0.5382], ["B", 0.2565, 0.5598, 0.0812], ["N", 0.0783, 0.9465, 0.52], ["N", 0.4627, 0.5239, 0.8696], ["O", 0.0667, 0.7556, 0.4851], ["B", 0.9663, 0.5788, 0.9515], ["O", 0.7203, 0.3283, 0.4043], ["B", 0.2006, 0.8761, 0.8953], ["B", 0.9773, 0.7089, 0.7947], ["B", 0.0071, 0.3186, 0.2125], ["O", 0.8722, 0.8521, 0.3801], ["B", 0.1423, 0.9603, 0.4179], ["O", 0.3097, 0.4007, 0.2981], ["B", 0.2425, 0.1423, 0.3924], ["O", 0.5219, 0.0646, 0.0047], ["B", 0.5033, 0.4602, 0.3794], ["N", 0.8573, 0.416, 0.5164], ["O", 0.4019, 0.9079, 0.1062], ["O", 0.2478, 0.7155, 0.5268], ["B", 0.9664, 0.3776, 0.0147], ["O", 0.3664, 0.7872, 0.3048], ["N", 0.091, 0.6021, 0.3574], ["N", 0.0167, 0.2017, 0.2565], ["B", 0.0639, 0.5052, 0.3113], ["O", 0.4994, 0.7076, 0.1916], ["O", 0.6379, 0.2156, 0.2747], ["B", 0.4884, 0.8884, 0.0371], ["O", 0.2283, 0.6577, 0.0365], ["B", 0.6744, 0.2019, 0.8005], ["B", 0.8932, 0.3138, 0.5605], ["O", 0.1785, 0.9653, 0.8365], ["B", 0.2163, 0.7471, 0.9751], ["B", 0.0771, 0.3738, 0.6154], ["N", 0.676, 0.1276, 0.7085], ["B", 0.299, 0.0731, 0.5657], ["B", 0.0937, 0.0388, 0.5947], ["B", 0.3462, 0.6827, 0.5695], ["O", 0.3202, 0.1289, 0.4703], ["O", 0.9204, 0.8017, 0.7726], ["O", 0.6173, 0.1862, 0.8938], ["N", 0.2142, 0.2294, 0.3195], ["N", 0.038, 0.4111, 0.2705], ["B", 0.8306, 0.8333, 0.4818], ["O", 0.2536, 0.292, 0.9588], ["O", 0.5328, 0.8179, 0.7592], ["O", 0.018, 0.6513, 0.71], ["B", 0.1148, 0.1648, 0.3084], ["N", 0.9039, 0.8414, 0.5741], ["B", 0.5665, 0.6304, 0.1532], ["B", 0.4686, 0.5206, 0.5689], ["B", 0.0381, 0.2248, 0.9031], ["B", 0.1818, 0.0712, 0.8799], ["B", 0.7307, 0.5957, 0.2835], ["O", 0.692, 0.9899, 0.1996], ["B", 0.0275, 0.6497, 0.4355], ["O", 0.9849, 0.3153, 0.918], ["O", 0.574, 0.9848, 0.6151], ["O", 0.5468, 0.5859, 0.0505], ["O", 0.5494, 0.378, 0.3202], ["O", 0.1779, 0.3593, 0.6623], ["O", 0.5585, 0.0653, 0.3627], ["O", 0.4394, 0.5338, 0.3224], ["O", 0.5247, 0.4667, 0.4889], ["B", 0.2485, 0.3194, 0.2542], ["B", 0.4718, 0.1297, 0.0813], ["O", 0.2228, 0.3158, 0.1454], ["N", 0.9227, 0.6069, 0.4767], ["N", 0.7591, 0.5239, 0.3758], ["B", 0.2318, 0.4442, 0.7127], ["O", 0.2401, 0.8975, 0.2019], ["B", 0.5248, 0.959, 0.3697], ["O", 0.7243, 0.8021, 0.4937], ["O", 0.9771, 0.6723, 0.9028], ["O", 0.1965, 0.0772, 0.6122], ["N", 0.9538, 0.49, 0.0033], ["N", 0.2331, 0.8599, 0.0081], ["O", 0.2295, 0.4692, 0.023], ["O", 0.3364, 0.4323, 0.7436], ["N", 0.0314, 0.4845, 0.6046], ["O", 0.3925, 0.2004, 0.0502], ["O", 0.3955, 0.7479, 0.6446], ["B", 0.839, 0.6089, 0.396], ["N", 0.812, 0.6808, 0.3044], ["B", 0.7728, 0.4225, 0.4313], ["N", 0.2049, 0.8648, 0.3904], ["B", 0.2758, 0.8514, 0.2962], ["B", 0.8014, 0.9634, 0.1968], ["B", 0.6854, 0.7722, 0.5944], ["O", 0.0033, 0.0852, 0.6407], ["N", 0.5426, 0.8821, 0.2804], ["O", 0.6534, 0.5859, 0.2063], ["B", 0.9594, 0.1828, 0.615], ["O", 0.5899, 0.8771, 0.0837], ["O", 0.4982, 0.5097, 0.6754], ["O", 0.1761, 0.5412, 0.7303], ["O", 0.3831, 0.0193, 0.6144], ["N", 0.8434, 0.2111, 0.5965], ["B", 0.5661, 0.0856, 0.9048], ["B", 0.5036, 0.7624, 0.6697], ["B", 0.935, 0.5037, 0.5355], ["O", 0.4713, 0.8621, 0.9308], ["B", 0.1854, 0.777, 0.4655], ["O", 0.5824, 0.73, 0.5972], ["B", 0.0769, 0.56, 0.6824], ["B", 0.4309, 0.4908, 0.7649], ["B", 0.3518, 0.4976, 0.2627], ["N", 0.0894, 0.1369, 0.8828], ["N", 0.0072, 0.2869, 0.5838], ["N", 0.5612, 0.0055, 0.8178], ["B", 0.4762, 0.981, 0.5628], ["B", 0.2919, 0.8921, 0.1025], ["B", 0.6052, 0.037, 0.7101], ["N", 0.1513, 0.0672, 0.3701], ["B", 0.5196, 0.8955, 0.8365], ["N", 0.8822, 0.042, 0.2014], ["B", 0.2382, 0.361, 0.0453], ["B", 0.9436, 0.121, 0.2256], ["B", 0.4689, 0.791, 0.2598], ["O", 0.2831, 0.1011, 0.9236], ["B", 0.5672, 0.1304, 0.2719], ["B", 0.86, 0.8099, 0.6783], ["O", 0.7466, 0.2808, 0.7647], ["B", 0.6097, 0.9146, 0.1877], ["B", 0.6355, 0.3084, 0.3352], ["O", 0.4705, 0.9294, 0.4632], ["O", 0.966, 0.3164, 0.1075], ["O", 0.8204, 0.8496, 0.1945]]}, "structure_after_r2scan": {"lattice_angstrom": [[12.316, 0.178, -0.564], [0.178, 12.251, 0.122], [-0.564, 0.122, 12.059]], "sites_fractional": [["O", 0.2936, 0.5609, 0.1876], ["B", 0.8287, 0.7844, 0.2764], ["O", 0.5001, 0.1298, 0.1779], ["O", 0.1319, 0.7702, 0.8682], ["B", 0.0254, 0.8449, 0.5248], ["O", 0.7794, 0.7926, 0.6855], ["B", 0.4966, 0.5718, 0.9675], ["B", 0.7624, 0.2056, 0.6843], ["B", 0.2855, 0.2001, 0.964], ["O", 0.4023, 0.5795, 0.5349], ["B", 0.2366, 0.561, 0.0864], ["N", 0.089, 0.9383, 0.5134], ["N", 0.4833, 0.5268, 0.8744], ["O", 0.0757, 0.7477, 0.4781], ["B", 0.9554, 0.5848, 0.9507], ["O", 0.7357, 0.3247, 0.4109], ["B", 0.1655, 0.882, 0.893], ["B", 0.0205, 0.7258, 0.8082], ["B", 0.9932, 0.3112, 0.2062], ["O", 0.8702, 0.841, 0.3696], ["B", 0.146, 0.9525, 0.412], ["O", 0.3046, 0.3908, 0.2952], ["B", 0.2404, 0.1417, 0.3943], ["O", 0.5178, 0.075, 0.9945], ["B", 0.5107, 0.447, 0.3836], ["N", 0.864, 0.42, 0.5348], ["O", 0.3927, 0.9208, 0.0892], ["O", 0.2618, 0.7075, 0.5189], ["B", 0.9448, 0.3864, 0.0118], ["O", 0.3686, 0.7877, 0.3071], ["N", 0.0874, 0.5876, 0.3582], ["N", 0.0084, 0.192, 0.2452], ["B", 0.0588, 0.4919, 0.3108], ["O", 0.5218, 0.7077, 0.2343], ["O", 0.6526, 0.2113, 0.2771], ["B", 0.48, 0.8939, 0.0298], ["O", 0.1893, 0.6576, 0.0428], ["B", 0.6691, 0.2048, 0.7965], ["B", 0.8998, 0.3189, 0.5892], ["O", 0.1389, 0.9716, 0.8339], ["B", 0.183, 0.7476, 0.9813], ["B", 0.088, 0.3714, 0.6389], ["N", 0.6936, 0.1189, 0.7198], ["B", 0.3012, 0.0727, 0.5747], ["B", 0.0991, 0.032, 0.5872], ["B", 0.3655, 0.6786, 0.5628], ["O", 0.3152, 0.1383, 0.4835], ["O", 0.9598, 0.8191, 0.7672], ["O", 0.6049, 0.1946, 0.8809], ["N", 0.2077, 0.2231, 0.3104], ["N", 0.0342, 0.3986, 0.2673], ["B", 0.8388, 0.826, 0.4741], ["O", 0.2296, 0.2983, 0.9475], ["O", 0.5507, 0.8178, 0.764], ["O", 0.0421, 0.6526, 0.7238], ["B", 0.1125, 0.1559, 0.2974], ["N", 0.92, 0.8368, 0.5655], ["B", 0.5583, 0.6345, 0.1648], ["B", 0.4885, 0.5114, 0.5726], ["B", 0.0118, 0.2382, 0.8936], ["B", 0.1473, 0.0797, 0.8721], ["B", 0.7302, 0.5857, 0.2759], ["O", 0.6875, 0.9852, 0.2111], ["B", 0.0316, 0.6399, 0.4348], ["O", 0.9634, 0.3302, 0.9116], ["O", 0.5826, 0.9876, 0.6146], ["O", 0.4997, 0.6219, 0.0624], ["O", 0.5555, 0.3667, 0.3246], ["O", 0.1935, 0.354, 0.6849], ["O", 0.5559, 0.0769, 0.363], ["O", 0.4382, 0.5186, 0.324], ["O", 0.5396, 0.4535, 0.4954], ["B", 0.2365, 0.3155, 0.248], ["B", 0.4673, 0.1377, 0.0686], ["O", 0.2046, 0.3164, 0.1354], ["N", 0.9308, 0.6035, 0.4782], ["N", 0.7627, 0.52, 0.3766], ["B", 0.2542, 0.4399, 0.7247], ["O", 0.243, 0.9036, 0.1927], ["B", 0.5186, 0.9738, 0.3699], ["O", 0.7343, 0.7985, 0.4898], ["O", 0.9724, 0.6761, 0.9035], ["O", 0.2013, 0.0692, 0.6157], ["N", 0.9379, 0.4987, 0.008], ["N", 0.2212, 0.855, 0.9997], ["O", 0.2268, 0.4741, 0.0185], ["O", 0.3632, 0.4251, 0.7441], ["N", 0.0442, 0.4838, 0.6221], ["O", 0.3786, 0.202, 0.0344], ["O", 0.4186, 0.7465, 0.6356], ["B", 0.8418, 0.6043, 0.3943], ["N", 0.8086, 0.6717, 0.2944], ["B", 0.781, 0.4214, 0.4405], ["N", 0.2012, 0.8552, 0.3779], ["B", 0.2752, 0.8507, 0.2912], ["B", 0.7934, 0.9571, 0.1901], ["B", 0.7062, 0.7769, 0.5956], ["O", 0.0081, 0.0767, 0.6255], ["N", 0.5323, 0.8959, 0.2841], ["O", 0.6495, 0.5717, 0.1928], ["B", 0.9682, 0.1799, 0.6293], ["O", 0.5785, 0.8766, 0.0904], ["O", 0.5205, 0.4992, 0.6827], ["O", 0.2034, 0.5396, 0.7405], ["O", 0.3908, 0.0161, 0.6226], ["N", 0.852, 0.2169, 0.6216], ["B", 0.5635, 0.0921, 0.8976], ["B", 0.5262, 0.764, 0.6695], ["B", 0.9444, 0.5046, 0.5487], ["O", 0.4671, 0.8723, 0.9201], ["B", 0.1898, 0.7665, 0.4552], ["O", 0.6047, 0.7354, 0.602], ["B", 0.0972, 0.5618, 0.6964], ["B", 0.4547, 0.4857, 0.7688], ["B", 0.344, 0.4891, 0.2665], ["N", 0.0551, 0.1473, 0.8672], ["N", 0.0144, 0.2864, 0.6136], ["N", 0.5689, 0.0067, 0.8175], ["B", 0.4789, 0.9865, 0.5651], ["B", 0.2875, 0.8965, 0.0931], ["B", 0.6183, 0.0341, 0.7144], ["N", 0.1566, 0.061, 0.3661], ["B", 0.527, 0.8985, 0.8341], ["N", 0.8727, 0.0348, 0.1841], ["B", 0.2233, 0.3646, 0.037], ["B", 0.9339, 0.113, 0.2119], ["B", 0.4714, 0.7966, 0.2742], ["O", 0.2511, 0.105, 0.9173], ["B", 0.5731, 0.1366, 0.2691], ["B", 0.8879, 0.817, 0.6757], ["O", 0.7265, 0.2893, 0.7558], ["B", 0.6009, 0.918, 0.1953], ["B", 0.6485, 0.3023, 0.3393], ["O", 0.4626, 0.9473, 0.4598], ["O", 0.9388, 0.3169, 0.1009], ["O", 0.8113, 0.8438, 0.1804]]}, "run_times": ["r²SCAN and HSE06 on the channel's crystal in our DFT code (4 atoms): 11 s on 16 vCPUs (Intel Xeon).", "melt, quench and vibrations of the glass with PET-MAD, 6 runs (136 atoms): 3,403 to 3,578 s each on 4 vCPUs (AMD EPYC).", "r²SCAN relaxation of the glass in our DFT code, 6 runs (136 atoms): 225 to 454 s each on 16 vCPUs (AMD EPYC).", "levels of the glass in our DFT code, once with HSE06 and twice with dielectric-dependent PBE0, 6 runs (136 atoms): 219 to 426 s each on 16 vCPUs (AMD EPYC, Intel Xeon).", "melt and quench of the insulator on the channel with PET-MAD, 10 runs (321 atoms): 818 to 4,338 s each on 16 vCPUs (AMD EPYC, Intel Xeon).", "r²SCAN relaxation of the stack in our DFT code, 10 runs (411 atoms): 404 to 1,639 s each on 16 vCPUs (AMD EPYC, Intel Xeon)."]}